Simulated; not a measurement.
{"formula": "MgH4C4O6", "space_group": "C2/c", "property": "surface energy and band edges", "of": {"face": "(1 1 0)", "termination": "H, with O at 0.08 Å beneath it as cut"}, "method": {"name": "r²SCAN on a slab, with HSE06 for the band edges that are marked so", "program": "dft", "known_error": "In our tests on ten faces, ionisation energies were on average 0.4 eV off in HSE06 and 0.8 in r²SCAN, and up to 1.1 and 1.7 too low (MgO), and seven faces' affinities 0.3 and 0.4 eV off on average, and up to 0.9 and 1.2; the surface energy is untested."}, "notes": ["The band edges given are the crystal's own.", "Broken C–C bonds may be left dangling, and a face that rebonds can have a far lower energy and other band edges.", "The surface stress is rough: in our test on one face of a metal, it went from 0.8 to 1.9 N/m with the mesh and the thickness.", "The cut breaks 3.7 Mg–O (2.01 Å) and 1.9 C–C (1.56 Å) bonds per nm², besides 3.7 H···O (1.69 Å) hydrogen bonds, for the two new faces together.", "The slab is bare and stoichiometric. A learned potential (PET-OMat) chose its cut and starting positions, from which r²SCAN relaxed it, with its middle held. A reconstruction may have been missed.", "The remaining notes are on the crystal's structure and ground state.", "The gap in r²SCAN is typically 20 to 30% too narrow, by our tests."], "caution": "Some of these results are doubtful; see the notes after them.", "values": {"surface_energy_J_per_m2": 0.79, "ionisation_energy_eV": 7.33, "electron_affinity_eV": 2.6, "ionisation_energy_hse06_eV": 8.19, "electron_affinity_hse06_eV": 2.15, "work_function_eV": 4.88, "gap_at_face_eV": 0.0, "tensile_surface_stress_averaged_over_directions_N_per_m": 0.1, "outer_atoms_move_out_from_slab_middle_A": {"H": -0.33}}, "structure": {"cell": {"a": 6.774, "b": 9.36, "c": 9.437, "beta": 108.1}, "sites": [["Mg", "4e", 0, 0.1434, 0.25], ["H", "8f", 0.0956, 0.1609, 0.5556], ["H", "8f", 0.0722, 0.3534, 0.9248], ["C", "8f", 0.1538, 0.283, 0.0166], ["C", "8f", 0.2271, 0.3695, 0.1608], ["O", "8f", 0.0215, 0.1733, 0.0372], ["O", "8f", 0.2123, 0.0061, 0.8457], ["O", "8f", 0.2242, 0.3047, 0.2782]], "relaxed_in": "r²SCAN", "starting_structure": "a measured one from the Crystallography Open Database", "slab": {"atoms": 90, "thickness_A": 15.9, "surface_cell": {"a": 5.78, "b": 9.44, "gamma": 100.5}}}, "ground_state": {"method": "r²SCAN", "program": "dft", "energy_above_hull_meV_per_atom": 137, "magnetic_order": "none"}, "notes_on_the_results": {"notes": ["Relaxing moves H atoms by up to 1.0 Å, so the values are of a face that has rearranged, and may no longer end as it was cut.", "The face has states of its own at the Fermi level. Moments or a larger reconstruction could open a gap and lower the energy.", "HSE06 was run on a mesh that is coarse for a slab with no gap, so its band edges are less sure."]}, "run_times": {"this_property": ["The learned potential PET-OMat, first guess at the structure, which DFT may not use (30 atoms): 11 s on 4 vCPUs (AMD EPYC).", "The learned potential PET-OMat, screening and relaxations of candidate slabs, 3 runs (at most 128 atoms): from 3.7 min (1 face) to 18 min (13 faces) on 16 vCPUs, summing to 28 min.", "r²SCAN relaxation in a fixed cell, 7 runs (cell with vacuum): from 23 s (60 atoms, 6 k-points, 9 steps) to 1.9 min (90 atoms, 28 k-points, 9 steps) on 16 vCPUs (Intel Xeon), summing to 5.6 min.", "r²SCAN single point, 10 runs: from 12 s (60 atoms, 6 k-points, cell with vacuum) to 1.8 min (90 atoms, 60 k-points, cell with vacuum) on 16 vCPUs (Intel Xeon), summing to 7.3 min.", "r²SCAN single point, 2 runs (30 atoms): 16 s (48 k-points) and 19 s (60 k-points) on 4 vCPUs (Intel Xeon).", "r²SCAN single point with band energies, 2 runs (bands at 22 k-points, cell with vacuum): 40 s (90 atoms, 12 k-points) and 1.7 min (150 atoms, 8 k-points) on 16 vCPUs (Intel Xeon).", "r²SCAN single point with band energies, 2 runs (30 atoms, bands at 1 k-point): 8 s (18 k-points) and 8 s (30 k-points) on 4 vCPUs (Intel Xeon).", "HSE06 single point with band energies (30 atoms, 18 k-points, bands at 3 k-points): 14 s on 16 vCPUs (Intel Xeon).", "HSE06 single point, 3 runs (cell with vacuum): from 61 s (60 atoms, 6 k-points) to 2.2 min (90 atoms, 6 k-points) on 16 vCPUs (Intel Xeon), summing to 4.6 min.", "Together these used 13 vCPU-hours.", "These runs were for 3 cuts of its faces together."]}}